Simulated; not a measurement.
{"formula": "AgScCr2O8", "space_group": "I-4m2", "property": "lattice thermal conductivity", "of": {"temperature_K": 300}, "method": {"name": "the phonons' Boltzmann equation with three-phonon, four-phonon and isotope scattering, and wave-like tunnelling between branches, on forces from r²SCAN", "program": "The DFT code, phono3py 4.13 and FourPhonon 1.3, with our own scripts for the force constants", "known_error": "In our test of r²SCAN near 300 K on 7 crystals with such strongly damped phonons, it was typically a factor of 1.4 from the measured value, and mostly too low."}, "notes": ["The crystal is taken as perfectly ordered, and any mixing of its elements on one kind of site, as in a solid solution, would usually lower the conductivity, and greatly if their masses differ widely.", "The conductivity is a mean over directions, for the perfect lattice as it is at 0 K, whether or not that survives to this temperature.", "The force constants were fitted to the forces in 118 randomly displaced supercells, with Born charges found by perturbation theory with r²SCAN.", "The strongest bonds set the cubic forces' share, which says little of a loosely held atom.", "The carriers' medians are weighted by the heat that each mode carries, and that of the free path needn't be the product of the other two. These medians follow whichever modes still carry the heat, so more scattering can raise them.", "Branches are counted from the lowest at each wavevector.", "The phonons' mesh has 686 wavevectors, and a listed mode's share of the heat is that of all its equivalent wavevectors together. The modes nearest Γ also stand for the longer waves that the mesh misses, so their shares, and those of the lowest frequencies, depend on the mesh. The four-phonon rates are sampled at random, so the lifetime and share of a mode that is scattered mostly that way can be far off.", "Tunnelling between branches is in the conductivity, and is left out of the shares of the heat and of the medians.", "An element's sites are numbered in the order in which the structure lists them.", "Wavevectors q are in the reciprocal axes of the conventional cell."], "caution": "Some of these results are doubtful; see the notes after them.", "values": {"conductivity_W_per_m_K": 1.7, "conductivity_by_axis_W_per_m_K": {"a": 1.7, "b": 1.7, "c": 1.6}, "isotopically_pure_conductivity_W_per_m_K": 1.7, "conductivity_in_100_nm_grains_W_per_m_K": 1.6, "conductivity_by_axis_within_one_100_nm_grain_W_per_m_K": {"a": 1.6, "b": 1.6, "c": 1.5}, "frequency_below_which_heat_is_carried_in_100_nm_grains_cm-1": {"50%": 69, "90%": 237}, "percent_of_heat_by_the_lowest_three_branches_in_100_nm_grains": 59, "lattice_thermal_diffusivity_mm2_per_s": 0.66, "isochoric_heat_capacity_MJ_per_m3_K": 2.51, "heat_carriers": {"median_free_path_nm": 4.2, "median_speed_km_per_s": 2.5, "median_lifetime_ps": 1.5, "percent_of_heat_capacity_that_carries_half_the_heat": 2.2}, "frequency_below_which_heat_is_carried_cm-1": {"50%": 63, "90%": 227}, "percent_of_heat_by_frequency_cm-1": {"0 to 50": 24, "50 to 100": 45, "100 to 150": 13, "150 to 200": 5, "200 to 250": 3, "250 to 300": 1, "300 to 350": 2, "350 to 400": 3, "over 400": 3}, "percent_of_heat_by_branch": {"1": 26, "2": 20, "3": 15, "4": 7, "5": 4, "6": 3, "7 to 36": 25}, "modes_that_carry_the_most_heat": [{"branch": 3, "at": "q = (1/7, 0, 0)", "equivalent_wavevectors": 4, "frequency_cm-1": 43, "speed_km_per_s": 6.2, "lifetime_ps": 2.9, "percent_of_heat": 2.9}, {"branch": 2, "at": "q = (1/7, 0, 1/7)", "equivalent_wavevectors": 8, "frequency_cm-1": 36, "speed_km_per_s": 3.5, "lifetime_ps": 4.4, "percent_of_heat": 2.6}, {"branch": 1, "at": "q = (1/7, 0, 0)", "equivalent_wavevectors": 4, "frequency_cm-1": 12, "speed_km_per_s": 1.7, "lifetime_ps": 34, "percent_of_heat": 2.5}, {"branch": 3, "at": "q = (1/7, 1/7, 0)", "equivalent_wavevectors": 4, "frequency_cm-1": 51, "speed_km_per_s": 5.0, "lifetime_ps": 4.3, "percent_of_heat": 2.4}, {"branch": 3, "at": "q = (1/7, 0, 1/7)", "equivalent_wavevectors": 8, "frequency_cm-1": 63, "speed_km_per_s": 5.3, "lifetime_ps": 1.7, "percent_of_heat": 2.3}, {"branch": 1, "at": "q = (2/7, 1/7, 1/7)", "equivalent_wavevectors": 16, "frequency_cm-1": 43, "speed_km_per_s": 2.9, "lifetime_ps": 3.1, "percent_of_heat": 1.9}, {"branch": 2, "at": "q = (2/7, 1/7, 0)", "equivalent_wavevectors": 8, "frequency_cm-1": 46, "speed_km_per_s": 4.8, "lifetime_ps": 2.3, "percent_of_heat": 1.9}, {"branch": 1, "at": "q = (3/7, 1/7, 1/7)", "equivalent_wavevectors": 16, "frequency_cm-1": 50, "speed_km_per_s": 3.2, "lifetime_ps": 2.5, "percent_of_heat": 1.7}], "heat_capacity_weighted_anharmonic_linewidth_percent_of_frequency": 8.0, "cubic_forces_at_classical_thermal_displacements_percent_of_harmonic": 15, "four_phonon_percent_of_heat_carrying_phonons_scattering": 21, "tunnelling_percent_of_conductivity": 34}, "structure": {"cell": {"a": 6.974, "c": 6.085}, "sites": [["Ag", "2a", 0, 0, 0], ["Sc", "2c", 0, 0.5, 0.25], ["Cr", "2b", 0, 0, 0.5], ["Cr", "2d", 0, 0.5, 0.75], ["O", "8i", 0.1965, 0, 0.6505], ["O", "8i", 0.3209, 0, 0.0729]], "relaxed_in": "r²SCAN", "starting_structure": "a calculated one from the Alexandria database"}, "ground_state": {"method": "r²SCAN", "program": "dft", "energy_above_hull_meV_per_atom": 35, "magnetic_order": "none"}, "notes_on_the_results": {"notes": ["The conductivity would be 21% higher without four-phonon scattering, and unchanged in the relaxation-time approximation.", "Our own correction for the longest sound waves, which phono3py's mesh samples poorly, gives 6% of the conductivity.", "The grains' walls are taken to scatter every phonon. The conductivity in grains includes 0.56 W/(m K) of tunnelling, which was calculated again with the walls' scattering added to the modes' widths. The values by axis within one grain include tunnelling.", "Tunnelling isn't calculated again for the mean values without four-phonon scattering and with one isotope of each element, but is held at 0.56 W/(m K).", "By the fitted force constants, the lowest optical mode at Γ is 58 cm⁻¹, moving the atoms mostly perpendicular to c, with 100% of its kinetic energy on O (57% on O2 and 43% on O1); and the lowest mode of the waves that double the cell, at the zone-boundary point q = (0, 0, 1), is 46 cm⁻¹, moving the atoms mostly perpendicular to c, with 54% of its kinetic energy on Ag, 21% on O (16% on O2) and 18% on Cr (15% on Cr2). A mode can be low because its atoms are heavy, so these shares needn't show which atom is held most loosely.", "At 300 K its phonons are strongly damped. Heat then also shifts their frequencies, which is left out, and can change the value by a third or more.", "A separate calculation of its harmonic spectrum, by frozen waves, found no imaginary mode at its own wavevectors.", "The remaining notes are on the crystal's structure and ground state.", "At its size, the gap in r²SCAN is typically 20 to 40% too narrow, by our tests, and can be under half the real one."]}, "run_times": {"this_property": ["Drawing of randomly displaced supercells: 2 s on 4 vCPUs (AMD EPYC).", "r²SCAN single point, 88 runs: from 8 s (48 atoms, 12 k-points) to 19 s (60 atoms, 16 k-points) on 16 vCPUs (AMD EPYC), summing to 17 min.", "r²SCAN single point, 34 runs: from 17 s (36 atoms, 12 k-points) to 30 s (48 atoms, 9 k-points) on 4 vCPUs (AMD EPYC), summing to 13 min.", "r²SCAN DFPT permittivity and Born charges with their ground state (12 atoms, 192 k-points, further k-points of its own for the field's response): 18 s on 16 vCPUs (AMD EPYC).", "phono3py and FourPhonon, phonon Boltzmann transport with three-phonon scattering and randomly sampled four-phonon processes, after a fit of force constants to given forces (12 atoms, 686 three-phonon q-points): 3.8 min on 16 vCPUs (AMD EPYC).", "Together these used 6.5 vCPU-hours."]}}